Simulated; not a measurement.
{"formula": "Ta3CoRu2", "space_group": "Cmmm", "property": "Bader charges", "method": {"name": "r²SCAN, with Bader's analysis of the density", "program": "our DFT code", "known_error": "In our tests on over 100 crystals, our DFT code's and VASP's mean charges of an element differed by 0.01 e in the median, and by about 0.3 e at most, in perchlorates, where our DFT code's match a calculation with all the electrons."}, "notes": ["Sites are numbered by element in the order of the structure's list, and are given only where an element's atoms differ by 0.05 e or more.", "A Bader charge is not an oxidation state: in a salt it's usually smaller, and in an alloy it also counts how the atoms share the space.", "Our own script averages the atoms' charges, and gives any maximum of the density on a bond between two like atoms of a non-metal or metalloid to those atoms.", "Electrons between the atoms, as in an electride, count as an atom's unless the density has a maximum there.", "The values leave out spin–orbit coupling.", "The remaining notes are on the crystal's structure and ground state.", "r²SCAN puts the magnetic metals Cr, Fe and Co too low in energy beside many of their compounds, so one that has been made can seem unstable, most of all where that element is among its competing phases.", "r²SCAN can give a metal moments that are too large, or that the real one lacks, and can choose the wrong order."], "caution": "The crystal's structure or ground state is in some doubt; see the notes after the results.", "structure": {"cell": {"a": 4.413, "b": 13.314, "c": 6.248}, "sites": [["Ta", "4k", 0, 0, 0.2493], ["Ta", "8n", 0, 0.3279, 0.2391], ["Co", "4i", 0, 0.1592, 0], ["Ru", "2b", 0.5, 0, 0], ["Ru", "2c", 0.5, 0, 0.5], ["Ru", "4j", 0, 0.1638, 0.5]], "relaxed_in": "r²SCAN", "starting_structure": "a calculated one from the Alexandria database"}, "values": {"mean_charges_e": {"Ta": 1.08, "Co": -0.68, "Ru": -1.27}, "charges_of_unlike_sites_e": {"Ta1": 1.19, "Ta2": 1.02, "Ru1": -1.39, "Ru2": -1.12, "Ru3": -1.29}, "mean_basin_volumes_Å3": {"Ta": 13.9, "Co": 13.5, "Ru": 18.2}}, "ground_state": {"method": "r²SCAN", "program": "our DFT code", "energy_above_hull_meV_per_atom": 59, "magnetic_order": "antiferromagnetic", "kind_of_order_is_decided_in_this_method": false}, "notes_on_the_results": {"notes": ["The remaining notes are on the crystal's structure and ground state.", "The magnetic order is undecided, since the lowest states are too close to rank with confidence."]}, "run_times": {"this_property": ["Our DFT code, r²SCAN single point with Bader charges (12 atoms, 480 k-points, spin-polarised): 86 s on 16 vCPUs (AMD EPYC)."]}}